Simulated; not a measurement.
{"formula": "BaCa2Pd2", "space_group": "C2/m", "property": "optical response and colour of a metal", "method": {"name": "r²SCAN", "program": "dft", "known_error": "In our tests on 21 metals, its reflectance near 633 nm missed the measured one by 4 percentage points in the median, but by 19 to 28 in copper, TiN and AuAl₂, and in an earlier test by 38 in VN."}, "notes": ["The spectrum is that of independent particles, without local fields or spin–orbit coupling. The free electrons' damping isn't calculated, but taken as 0.1 eV. The transitions between bands are smeared by 0.1 eV, and their lifetimes, which would smooth peaks and dips, are left out.", "A reflectance is a flat surface's at normal incidence, and the colour is that of its mirror reflection in daylight. They and ε are means over polarisations. The film is free-standing and has that mean ε, and the sunlight is AM1.5G. The sphere is far smaller than the wavelength, and a value for a range is a mean over photon energy. The dip is the lowest clear local minimum from 390 to 750 nm, and its place is only rough.", "The lowest plasmon is taken as the first energy at which ε₁ rises through zero with an ε₂ under 2, or under 5 if that zero is sharp. The strongest peak of energy loss can lie far higher. Over 8 eV ε₁ often grazes zero, so the plasmon can be many eV wide, and another zero could have counted. Its energy hasn't been tested against measurement."], "structure": {"cell": {"a": 12.08, "b": 4.519, "c": 5.867, "beta": 104.57}, "sites": [["Ba", "2a", 0, 0, 0], ["Ca", "4i", 0.3351, 0, 0.3913], ["Pd", "4i", 0.2818, 0, 0.8745]], "relaxed_in": "r²SCAN", "starting_structure": "a calculated one from the Alexandria database"}, "values": {"unscreened_plasma_energy_of_free_electrons_eV": 2.96, "least_unscreened_plasma_energy_over_polarisations_eV": 2.86, "polarisation_of_plasmon_and_onset": "none, as they are those of the mean ε", "lowest_plasmon_eV": 8.66, "interband_onset_eV": null, "reflectance_percent": {"450 nm": 41, "550 nm": 44, "633 nm": 52, "650 nm": 53}, "permittivity_at_633_nm": {"ε1": -3.9, "ε2": 9.8}, "dip_in_reflectance": {"wavelength_nm": 400, "reflectance_percent": 37}, "interband_ε2": {"0.5 eV": 33, "0.75 eV": 33, "1 eV": 27, "1.25 eV": 22, "1.5 eV": 16, "2 eV": 9.4, "3 eV": 6.1, "5 eV": 3.1}, "plasmonic_quality_−ε1/ε2_at_633_nm": 0.4, "colour_CIELAB": {"L*": 73, "a*": 4, "b*": 6, "C*": 7}, "sunlight_absorbed_by_an_opaque_piece_percent": 46, "daylight_through_a_10_nm_film_percent": 46, "width_of_hyperbolic_range_eV": 0.0, "absorption_of_a_small_sphere_in_water_um2_per_um3": {"400 to 700 nm": 31, "700 to 1350 nm": 8.1}, "mean_interband_ε2_from_800_to_2500_nm": 26}, "ground_state": {"method": "r²SCAN", "program": "dft", "energy_above_hull_meV_per_atom": 77, "magnetic_order": "none"}, "notes_on_the_results": {"notes": ["The free electrons' plasma energy is 2.96 eV (3.1 at 27° from a, 2.9 along b and 2.9 at 42° from c). The mean ε₁ first rises through zero at 6.63 eV, but with an ε₂ of 2.2 that is too damped to count as a plasmon. With such a loss a zero counts only if its width is under a fifth of its energy, and this one's width is 3.64 eV. The lowest zero that is sharp, or has little loss, is the plasmon at 8.66 eV.", "The mean ε₂ of the transitions between bands is already over 1 at 0.3 eV, the lowest energy that is looked at, so no onset is given. A clear window, in which it stays under 1 just above the plasmon, is looked for only where the plasmon lies under 5 eV.", "At 633 nm, depending on the polarisation, the reflectance runs from 50 to 55%, a contrast of 5 points.", "The absorption of a small sphere of it in water has no strong, clear peak between 0.5 and 5 eV, but rises to 105 μm² per μm³ by 5 eV. The sphere's plasmon needs ε₁ near −3.5 and a small ε₂.", "From 2.24 eV to 3.78 eV, ε₁ is negative for one polarisation and positive for another, and that is the widest of several such stretches. But to count as hyperbolic it has to be larger in size than ε₂ in both, and no such range is 0.05 eV wide. Within that stretch it comes nearest at 2.48 eV, where ε is −3.4 + 8.6i along b and 1.4 + 6.5i at 47° from a."]}, "run_times": {"this_property": ["r²SCAN single point with independent-particle optics (5 atoms, 420 k-points, 210-point k-mesh for the optics, 102 bands, k·p interpolation between the k-points): 93 s on 4 vCPUs (Intel Xeon)."]}}